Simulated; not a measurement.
{"formula": "Ba5PtAs2O", "space_group": "Cmc2_1", "property": "Bader charges", "method": {"name": "r²SCAN+rVV10, with Bader's analysis of the density", "program": "our DFT code", "known_error": "In our tests on over 100 crystals, our DFT code's and VASP's mean charges of an element differed by 0.01 e in the median, and by about 0.3 e at most, in perchlorates, where our DFT code's match a calculation with all the electrons."}, "notes": ["Sites are numbered by element in the order of the structure's list, and are given only where an element's atoms differ by 0.05 e or more.", "A Bader charge is not an oxidation state: in a salt it's usually smaller, and in an alloy it also counts how the atoms share the space.", "Our own script averages the atoms' charges, and gives any maximum of the density on a bond between two like atoms of a non-metal or metalloid to those atoms.", "The values leave out spin–orbit coupling."], "caution": "The crystal's structure or ground state is in some doubt; see the notes after the results.", "values": {"mean_charges_e": {"Ba": 1.3, "Pt": -1.4, "As": -1.82, "O": -1.44}, "charges_of_unlike_sites_e": {"Ba1": 1.3, "Ba2": 1.28, "Ba3": 1.32, "Ba4": 1.23, "Ba5": 1.35, "As1": -1.79, "As2": -1.86}, "mean_basin_volumes_Å3": {"Ba": 28.8, "Pt": 39.0, "As": 44.1, "O": 18.1}}, "structure": {"cell": {"a": 4.739, "b": 18.629, "c": 13.113}, "sites": [["Ba", "4a", 0, 0.0175, 0], ["Ba", "4a", 0, 0.1491, 0.2494], ["Ba", "4a", 0, 0.1649, 0.613], ["Ba", "4a", 0, 0.2158, 0.9266], ["Ba", "4a", 0, 0.4814, 0.2399], ["Pt", "4a", 0, 0.3128, 0.2735], ["As", "4a", 0, 0.3596, 0.569], ["As", "4a", 0, 0.3926, 0.9347], ["O", "4a", 0, 0.0278, 0.6741]], "relaxed_in": "r²SCAN+rVV10", "starting_structure": "a calculated one from the Alexandria database"}, "ground_state": {"method": "r²SCAN+rVV10", "program": "our DFT code", "energy_above_hull_meV_per_atom": 52, "magnetic_order": "none"}, "notes_on_the_results": {"notes": ["The remaining notes are on the crystal's structure and ground state.", "In our tests on compounds of Rh, Ir, Pd, Pt or Au with oxygen or a halogen, so narrow a gap in r²SCAN+rVV10 was typically 45 to 65% narrower than HSE06's, which may itself be too wide."]}, "run_times": {"this_property": ["Our DFT code, r²SCAN+rVV10 single point with Bader charges (18 atoms, 80 k-points): 29 s on 16 vCPUs (AMD EPYC)."]}}